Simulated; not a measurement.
{"formula": "Sc2TeSe2", "space_group": "Immm", "property": "point defect", "of": {"defect": "Se vacancy"}, "method": {"name": "DD-RSH-CAM supercell at one k-point, with the atoms held where r²SCAN+rVV10 left them after a search in PBEsol, and corrected for its size", "program": "VASP 6.6.1, with our DFT code for the band gap and the permittivities, and pydefect 0.10.1 for the correction", "known_error": "Seven anion vacancies' levels were 0.2 eV from measured ones on average."}, "notes": ["Charges from +2 to 0 were calculated, in a supercell of 50 atoms whose images lie 11.4 Å apart. There, at one mean-value k-point, away from Γ, VASP relaxed six defect structures with PBEsol, and then, with r²SCAN+rVV10, the best at each charge that the defect held. A relaxation stops, often at its first step in the second functional, once it is predicted to gain under 4 meV more in the first or 8 meV in the second, and that gain is counted. One that runs out of steps may have up to 50 meV left. The size correction (after Kumagai and Oba) uses a static permittivity of 17 to 25 by axis.", "The remaining notes are on the crystal's structure and ground state.", "Without spin–orbit coupling, a narrow gap in r²SCAN+rVV10 of a compound of Sb, Te, Hg or Tl can be too wide as well as too narrow.", "With spin–orbit coupling a gap in r²SCAN+rVV10 is usually too narrow, so it needn't be nearer the real one than the gap without."], "caution": "Some of these results are doubtful; see the notes after them.", "values": {"host_band_gap_eV": 1.52, "stable_charges": [2, 0], "further_charges_may_be_stable": true, "transition_levels": [{"charges": "+2/0", "above_valence_band_eV": 1.23, "below_conduction_band_eV": 0.28}]}, "structure": {"cell": {"a": 3.96, "b": 5.354, "c": 12.522}, "sites": [["Sc", "4i", 0, 0, 0.1687], ["Te", "2b", 0, 0.5, 0.5], ["Se", "4j", 0.5, 0, 0.3142]], "relaxed_in": "r²SCAN+rVV10", "starting_structure": "a calculated one, made by putting other elements into a structure from the Materials Project or the Crystallography Open Database and relaxing it with the learned potential PET-OMat"}, "ground_state": {"method": "r²SCAN+rVV10", "program": "our DFT code", "energy_above_hull_meV_per_atom": 33, "magnetic_order": "none"}, "notes_on_the_results": {"notes": ["VASP then ran DD-RSH-CAM on two of the defect's structures and on the perfect cell, with the atoms held. Those are the states that were stable in r²SCAN or might become so, and the hybrid hasn't tested any other charge. The valence-band top is the perfect cell's highest level, moved by r²SCAN's step from its k-point to the true top, and the gap of 1.5 eV is DD-RSH-CAM's by our DFT code. These values leave out spin–orbit coupling, which narrows the ground state's gap by 0.15 eV. DD-RSH-CAM's share of exact exchange falls from 100% at short range to 10% at long range, which is the inverse of the crystal's electronic permittivity, and is half way between at 0.4 Å.", "As the Fermi level rises through the gap, the defect's charge goes from +2 to 0. (+2/0) lies 1.23 eV above the valence-band top and 0.28 eV below the conduction-band bottom. It takes more than one electron at once (negative U), and there the charge +1 lies 0.21 eV higher by a hydrogen-like estimate. No negative state was found to be stable in the gap.", "Counting from the valence-band top, the study from r²SCAN+rVV10's energies, in HSE06's gap of 1.3 eV, has (+2/0) at 0.99 eV. That puts (+2/0) 0.35 eV below HSE06's conduction-band bottom. Not all of that study's levels are settled.", "At a charge of +2, its 4 nearest Sc (at first 2.69 Å away) move about 0.3 Å outwards. At a charge of 0, its 4 nearest Sc (at first 2.69 Å away) move about 0.05 Å outwards.", "No run was made at a negative charge, since the search stops where PBEsol shows no level of the defect's own for more electrons, so such a state isn't ruled out."]}, "run_times": {"this_property": ["Our DFT code, r²SCAN DFPT permittivity and Born charges with their ground state (5 atoms, 200 k-points, further k-points of its own for the field's response): 71 s on 4 vCPUs (Intel Xeon 6975P-C).", "Our DFT code, RPA@r²SCAN dielectric matrix at one q-point with its ground state (5 atoms, 9 k-points, 1,191 empty bands, 150 eV screening cutoff): 15 s on 16 vCPUs (AMD EPYC).", "Our DFT code, DD-RSH-CAM single point (5 atoms, 135 k-points): 46 s on 16 vCPUs (AMD EPYC).", "Our DFT code, DD-RSH-CAM's screened stand-in single point with band energies (5 atoms, 135 k-points, bands at 8 k-points): 1.8 min on 16 vCPUs (AMD EPYC).", "Our DFT code, r²SCAN single point, 2 runs (5 atoms): 7 s (72 k-points) and 12 s (320 k-points) on 4 vCPUs (AMD EPYC).", "Our DFT code, r²SCAN single point with band energies, 2 runs (5 atoms, 72 k-points): 8 s (bands at 28 k-points) and 10 s (bands at 78 k-points) on 4 vCPUs (AMD EPYC).", "Our DFT code, HSE06 single point with band energies (5 atoms, 135 k-points, bands at 6 k-points): 76 s on 16 vCPUs (AMD EPYC).", "Our DFT code, r²SCAN single point with band energies (5 atoms, 144 k-points, bands at 4 k-points): 7 s on 4 vCPUs (AMD EPYC).", "Our DFT code, r²SCAN DFPT Γ-point phonons, permittivity and Born charges with their ground state (5 atoms, 135 k-points, further k-points of its own for the field's response): 27 s on 16 vCPUs (AMD EPYC).", "pydefect, finite-size charge corrections, 5 runs: 2 s each on 4 vCPUs, summing to 10 s.", "Its runs, timed or not, include those on the perfect crystal, and the semilocal search for the defect's structures."]}}